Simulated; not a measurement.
{"formula": "Mg5HfPt6", "space_group": "Cmmm", "property": "optical response and colour of a metal", "method": {"name": "r²SCAN", "program": "dft", "known_error": "In our tests on 21 metals, its reflectance near 633 nm missed the measured one by 4 percentage points in the median, but by 19 to 28 in copper, TiN and AuAl₂, and in an earlier test by 38 in VN."}, "notes": ["The spectrum is that of independent particles, without local fields or spin–orbit coupling. The free electrons' damping isn't calculated, but taken as 0.1 eV. The transitions between bands are smeared by 0.1 eV, and their lifetimes, which would smooth peaks and dips, are left out.", "A reflectance is a flat surface's at normal incidence, and the colour is that of its mirror reflection in daylight. They and ε are means over polarisations. The film is free-standing and has that mean ε, and the sunlight is AM1.5G. The sphere is far smaller than the wavelength, and a value for a range is a mean over photon energy.", "The lowest plasmon is taken as the first energy at which ε₁ rises through zero with an ε₂ under 2, or under 5 if that zero is sharp. The strongest peak of energy loss can lie far higher. Over 8 eV ε₁ often grazes zero, so the plasmon can be many eV wide, and another zero could have counted. Its energy hasn't been tested against measurement."], "caution": "The crystal's structure or ground state is in some doubt; see the notes after the results.", "structure": {"cell": {"a": 4.247, "b": 12.647, "c": 7.137}, "sites": [["Mg", "2a", 0, 0, 0], ["Mg", "4i", 0, 0.3355, 0], ["Mg", "4j", 0, 0.3276, 0.5], ["Hf", "2d", 0, 0, 0.5], ["Pt", "4l", 0, 0.5, 0.2558], ["Pt", "8n", 0, 0.1666, 0.2483]], "relaxed_in": "r²SCAN", "starting_structure": "a calculated one from the Alexandria database"}, "values": {"unscreened_plasma_energy_of_free_electrons_eV": 5.44, "least_unscreened_plasma_energy_over_polarisations_eV": 3.77, "polarisation_of_plasmon_and_onset": "along c", "lowest_plasmon_eV": 16.0, "interband_onset_eV": null, "reflectance_percent": {"450 nm": 55, "550 nm": 59, "633 nm": 66, "650 nm": 67}, "permittivity_at_633_nm": {"ε1": -10, "ε2": 18}, "interband_ε2": {"0.5 eV": 50, "0.75 eV": 45, "1 eV": 47, "1.25 eV": 33, "1.5 eV": 28, "2 eV": 17, "3 eV": 11, "5 eV": 6.5}, "plasmonic_quality_−ε1/ε2_at_633_nm": 0.57, "colour_CIELAB": {"L*": 82, "a*": 2, "b*": 4, "C*": 5}, "sunlight_absorbed_by_an_opaque_piece_percent": 33, "daylight_through_a_10_nm_film_percent": 27, "width_of_hyperbolic_range_eV": 0.0, "absorption_of_a_small_sphere_in_water_um2_per_um3": {"400 to 700 nm": 19, "700 to 1350 nm": 3.6}, "mean_interband_ε2_from_800_to_2500_nm": 40}, "ground_state": {"method": "r²SCAN", "program": "dft", "energy_above_hull_meV_per_atom": 7, "magnetic_order": "none"}, "notes_on_the_results": {"notes": ["The free electrons' plasma energy is 5.44 eV (4.6 along a, 3.8 along b and 7.3 along c). The plasmon is given for light polarised along c, where the crystal conducts best. That polarisation's ε₁ first rises through zero at 4.49 eV, but with an ε₂ of 5.7 that is too damped to count as a plasmon. The lowest zero that is sharp, or has little loss, is the plasmon at 16.00 eV.", "For light polarised along c, the ε₂ of the transitions between bands is already over 1 at 0.3 eV, the lowest energy that is looked at, so no onset is given. A clear window, in which it stays under 1 just above the plasmon, is looked for only where the plasmon lies under 5 eV.", "At 633 nm, depending on the polarisation, it reflects 64% along a, 68% along b and 64% along c, a contrast of 4 points.", "The absorption of a small sphere of it in water has no strong, clear peak between 0.5 and 5 eV, but rises to 67 μm² per μm³ by 5 eV. The sphere's plasmon needs ε₁ near −3.5 and a small ε₂.", "From 6.17 eV to 6.68 eV, ε₁ is negative for one polarisation and positive for another, and that is the widest of several such stretches. But to count as hyperbolic it has to be larger in size than ε₂ in both, and no such range is 0.05 eV wide. Within that stretch it comes nearest at 6.40 eV, where ε is 0.15 + 5.3i along a, −0.78 + 4.8i along b and 0.44 + 4.8i along c.", "The remaining notes are on the crystal's structure and ground state.", "The crystal's relaxation began in space group P2/m with 12 atoms in the primitive cell, and ended within 0.03 Å of the higher symmetry of space group Cmmm.", "Started from a learned potential's guess instead, DFT relaxes the crystal into another form, with space group P2/m and 15.96 Å³ per atom, which is 4 meV per atom lower."]}, "run_times": {"this_property": ["r²SCAN single point with independent-particle optics (12 atoms, 324 k-points, 187 bands, k·p interpolation between the k-points): 3.8 min on 4 vCPUs (AMD EPYC)."]}}